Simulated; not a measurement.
{"formula": "C9H10N2O5", "space_group": "P-1", "property": "relaxed structure and formation energy", "method": {"name": "r²SCAN+rVV10", "program": "dft", "known_error": "On molecular and organic crystals with hydrogen in our tests, none with a Hubbard U, it put 14 formation energies 0.1 eV per atom below their measured enthalpies, and made volumes 5% too small, on average. Its competing phases and elements may have used any of our builds. Put on one zero, their energies agreed within 0.13 meV per atom in nine of ten, but about one magnetic run in fifty ended in another state."}, "notes": ["The hull is built from a list of measured and predicted phases of these elements, in the same method. Most of those were relaxed by a learned potential and then loosely by DFT, which in a few left the potential's cell as it was.", "The formation energy leaves out zero-point energy, which matters with so much hydrogen, and in our tests those of compounds rich in N–H bonds lay 0.06 to 0.19 eV per atom below their measured enthalpies.", "The cohesive energy is relative to free atoms, and not to free molecules.", "An organic compound can lie far above the hull and still keep, since its bonds change only over high barriers.", "The groups are judged by their atoms' distances, and leave out bonds to metals.", "A label such as C1 counts that element's sites, in the structure's order.", "The formation energy is relative to graphite, H₂ molecules, O₂ molecules and N₂ molecules.", "Our list of phases has no other structure of this formula, so none was compared.", "In a crystal of molecules, the gap in r²SCAN+rVV10 was typically 35 to 45% narrower than by G₀W₀ in our tests."], "values": {"formation_energy_eV_per_atom": -0.479, "energy_above_hull_meV_per_atom": 172, "cohesive_energy_eV_per_atom": 4.96, "band_gap_eV": 3.59, "gap_is_direct": false, "least_direct_gap_eV": 3.62, "density_g_per_cm3": 1.64, "volume_Å3_per_atom": 8.82, "magnetic_order": "none", "covalent_groups_of_non_metals_per_formula_unit": {"C6H6N2O": 1, "C3H4O4": 1}, "dimensions_of_bonding": 0, "is_polar": false, "nearest_neighbours_Å": {"H–O": 1.0, "H–N": 1.01, "C–H": 1.08, "C–O": 1.21, "C–N": 1.32}, "neighbours": {"C1": "1 N at 1.34 Å and 2 C at 1.39 and 1.49 Å", "C2": "2 H at 1.09 Å (108° apart) and 2 C at 1.50 and 1.51 Å (C–C–C 114°)", "C3": "1 O at 1.25 Å, 1 N at 1.32 Å (O–C–N 123°) and 1 C at 1.49 Å", "C4 and C8": "2 O at 1.21 to 1.33 Å (124° apart) and 1 C at 1.50 to 1.51 Å", "C5, C7 and C9": "1 H at 1.08 Å and 2 C at 1.39 Å (C–C–C 118 to 119°)", "C6": "1 H at 1.09 Å, 1 N at 1.33 Å and 1 C at 1.39 Å (N–C–C 123°)", "H1, H3, H4, H5, H7 and H10": "1 C at 1.08 to 1.09 Å", "H2": "1 O at 1.05 Å, facing 1 O at 1.46 Å (O–H···O 168°)", "H6": "1 N at 1.02 Å, facing 1 O at 1.97 Å (N–H···O 165°)", "H8": "1 N at 1.01 Å, facing 1 N at 2.26 Å (N–H···N 139°)", "H9": "1 O at 1.00 Å, facing 1 O at 1.67 Å (O–H···O 176°)", "O1, O4 and O5": "1 C at 1.21 to 1.25 Å", "O2 and O3": "1 H at 1.00 to 1.05 Å and 1 C at 1.30 to 1.33 Å", "N1": "2 C at 1.33 and 1.34 Å (117° apart)", "N2": "2 H at 1.01 and 1.02 Å (120° apart) and 1 C at 1.32 Å"}, "lowest_mixture_of_other_formulas": [{"formula": "(NH4)4(CO3)(HCO3)2·H2O", "space_group": "Fmm2", "share_of_atoms": 0.712, "formation_energy_eV_per_atom": -0.915, "structure_is_from": "the Materials Project"}, {"formula": "C", "share_of_atoms": 0.288}], "energy_above_that_mixture_meV_per_atom": 172}, "structure": {"cell": {"a": 5.054, "b": 7.447, "c": 12.919, "alpha": 75.28, "beta": 82.43, "gamma": 78.27}, "sites": [["C", "2i", 0.0107, 0.3268, 0.4282], ["C", "2i", 0.0337, 0.2494, 0.0629], ["C", "2i", 0.0416, 0.7941, 0.4626], ["C", "2i", 0.0695, 0.1037, 0.1674], ["C", "2i", 0.1038, 0.556, 0.2323], ["C", "2i", 0.1382, 0.4177, 0.704], ["C", "2i", 0.2578, 0.2862, 0.3696], ["C", "2i", 0.2663, 0.2262, 0.9792], ["C", "2i", 0.3045, 0.4041, 0.2694], ["H", "2i", -0.0154, 0.6136, 0.9184], ["H", "2i", 0.1203, 0.9735, 0.6893], ["H", "2i", 0.1579, 0.7553, 0.9659], ["H", "2i", 0.1388, 0.6539, 0.1564], ["H", "2i", 0.2996, 0.3012, 0.732], ["H", "2i", 0.3189, 0.8379, 0.3366], ["H", "2i", 0.4074, 0.1661, 0.4034], ["H", "2i", 0.4301, 0.6524, 0.4452], ["H", "2i", 0.4362, 0.0605, 0.889], ["H", "2i", 0.4941, 0.3786, 0.2212], ["O", "2i", 0.1451, 0.0797, 0.5779], ["O", "2i", 0.1451, 0.884, 0.7656], ["O", "2i", 0.265, 0.0823, 0.9359], ["O", "2i", 0.2809, 0.9904, 0.1887], ["O", "2i", 0.4357, 0.3274, 0.9538], ["N", "2i", 0.1861, 0.5284, 0.6074], ["N", "2i", 0.2858, 0.7607, 0.4126]], "relaxed_in": "r²SCAN+rVV10", "before_relaxation": {"source": "a measured one from the Crystallography Open Database", "space_group": "P-1", "cell": {"a": 5.166, "b": 7.666, "c": 13.086, "alpha": 74.73, "beta": 81.42, "gamma": 77.41}, "sites": [["C", "2i", 0.0135, 0.3256, 0.4284], ["C", "2i", 0.0236, 0.2422, 0.0633], ["C", "2i", 0.0415, 0.7926, 0.4622], ["C", "2i", 0.0637, 0.1008, 0.1677], ["C", "2i", 0.1087, 0.5474, 0.2337], ["C", "2i", 0.1295, 0.4246, 0.703], ["C", "2i", 0.2565, 0.2849, 0.3704], ["C", "2i", 0.2601, 0.2256, 0.9814], ["C", "2i", 0.3049, 0.399, 0.2704], ["H", "2i", 0.0114, 0.6331, 0.9234], ["H", "2i", 0.1154, 0.9603, 0.7061], ["H", "2i", 0.1352, 0.772, 0.9655], ["H", "2i", 0.1365, 0.629, 0.1662], ["H", "2i", 0.2641, 0.3234, 0.7297], ["H", "2i", 0.3203, 0.8233, 0.3482], ["H", "2i", 0.3869, 0.1817, 0.3983], ["H", "2i", 0.4038, 0.6683, 0.444], ["H", "2i", 0.4125, 0.0744, 0.8963], ["H", "2i", 0.4691, 0.3752, 0.2283], ["O", "2i", 0.1412, 0.083, 0.5775], ["O", "2i", 0.1468, 0.885, 0.7644], ["O", "2i", 0.2685, 0.0888, 0.9351], ["O", "2i", 0.2709, 0.9897, 0.1869], ["O", "2i", 0.4221, 0.3252, 0.9597], ["N", "2i", 0.1814, 0.5315, 0.6064], ["N", "2i", 0.2819, 0.7575, 0.4126]]}}, "measured": ["Measured at 100 K: a = 5.166 Å, b = 7.666 Å, c = 13.086 Å, α = 74.73°, β = 81.42° and γ = 77.41° (Chan et al., CrystEngComm, 2014; COD 7214365). The relaxed volume is 5.5% smaller. In the measured cell, the relaxed fractional coordinates put every atom but H within 0.10 Å of its measured place, and every H within 0.25 Å. A measured place of H is often rough, above all where it was found with X-rays, which hardly see H and put it too near the atom that it is bonded to."], "notes_on_the_results": {"notes": ["DFT reaches this structure both by itself and after a learned potential has taken the relaxation's first steps. No distortion of lower symmetry was looked for, except any that an order of spins or orbitals brings, so the crystal may be unstable against one.", "Its volume ends 6% smaller than in the measured structure from which it began. The calculation leaves out thermal and zero-point expansion.", "The strongest bonds, judged by their lengths, form separate C₆H₆ON₂ and C₃H₄O₄ groups, and the shortest contact between those is H–O at 1.46 Å. Between atoms other than H it is O–O at 2.49 Å.", "No moments survive from a start with parallel spins.", "The band gap is indirect, from the zone-boundary point k = (0, 0, 0.5) to the zone-boundary point k = (0.5, 0, 0). The least direct gap lies at the zone-boundary point k = (0.5, 0, 0). Here k is in the reciprocal axes of the conventional cell."]}, "run_times": {"relaxation_and_ground_state": ["The learned potential PET-MAD, first guess at the structure, which DFT may not use (52 atoms): 38 s on 4 vCPUs (AMD EPYC).", "r²SCAN+rVV10 single point, 2 runs (52 atoms, 24 k-points, spin-polarised): 13 to 14 s each on 16 vCPUs (AMD EPYC).", "r²SCAN+rVV10 relaxation, 4 runs (52 atoms): from 12 s (24 k-points, 2 steps) to 35 s (24 k-points, 14 steps) on 16 vCPUs (AMD EPYC), summing to 98 s.", "r²SCAN+rVV10 single point with band energies, 3 runs (52 atoms, 24 k-points): from 11 s (bands at 30 k-points) to 21 s (bands at 110 k-points) on 16 vCPUs (AMD EPYC), summing to 45 s.", "Together these used 48 vCPU-minutes."]}}